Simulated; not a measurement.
{"step": "IrCl(CO)* → IrCl* + CO*", "face": "IrSi(011)", "about": "Part of a network of reactions for the thermal atomic layer deposition of IrSi on itself. The slab was cut from the crystal at rev-vdW-DF2's lattice (a = 5.556, b = 3.295, c = 6.265 Å), and is 7.4 Å thick, with its lowest 50% of atoms held and Si outermost. In rev-vdW-DF2 it had the lowest surface energy, by only 1 to 3%, of 38 endings of 9 low-index faces that aren't polar, each in its smallest cell, at chemical potentials midway between those of the film's equilibria with its two neighbouring solids. In rev-vdW-DF2's tests of this slab with Cl, CO and an adatom, a finer k-mesh than the energies' moved an energy of adsorption by up to 0.03 eV (1.6%), and more held layers by 0.07 eV (4.1%), where the percentages are of those energies' mean size.", "method": "Plane-wave PAW DFT in our DFT code. rev-vdW-DF2 made the structures and vibrations, from starts that learned potentials proposed, and r²SCAN+rVV10, optB88-vdW and RPBE are single points on those structures. optB88-vdW is close kin to rev-vdW-DF2, so their agreement shows little, and RPBE has no dispersion, so it binds large fragments too weakly. A star marks what is adsorbed. Each fragment is alone in its cell on a clean face, where a film that grows is crowded and rough. Energies are electronic, with no zero-point energy unless they say so. The slab is Ir48Si48, with its lowest 48 atoms held, in a cell of 1.57 nm² by 25 Å, with a dipole correction. Its k-mesh is 2×2 shifted for structures and 2×2 shifted for energies, which are extrapolated from a Gaussian smearing of 0.2 eV. Each energy had a search for lower electronic states. rev-vdW-DF2's also tested for a magnet, and the other methods have spin only where it found one. Wavenumbers are with the slab held still, so by the reduced mass the stretch of a bond to one of its atoms is too low, by up to about half where that atom is much the lighter. Reactants and products are each at their lowest found, and apart, from runs that aren't among those timed here. Atoms count as bonded within 1.22 times the sum of their covalent radii plus 0.1 Å, and hollows of different stacking aren't told apart.", "search": "The learned potential PET-MAD began 18 scans and 40 guesses with the bonds half made, and refined the lowest, which it also tried at 24 other places. Another learned potential climbed from 32 copies of the lowest tops. DFT tried 3 of the lowest paths, and a lower one may exist. Moves between sites and conformers are taken to be faster than the step. One calculator jumped between all these structures, which is the likely cause of any warning on its trajectory's energy.", "known_errors": ["Against 15 barriers of small molecules on Ru, Rh, Ir and NiAl, derived from measurements (three are those of functionals that match molecular beams, one of them RPBE), the mean absolute error was 0.41 eV (46% of the mean size) in rev-vdW-DF2, 0.50 (55%) in r²SCAN+rVV10, 0.35 (39%) in optB88-vdW and 0.16 (18%) in RPBE. On average rev-vdW-DF2 put the 7 from the gas 0.56 eV (77%) too low, the 5 splittings on the surface 0.29 eV (31%) too low and the 3 recombinations 0.28 eV (22%) too high. In rev-vdW-DF2, 29 differences between them of over 0.2 eV (0.87 on average) were 58% off, and 86% had the right sign. So rev-vdW-DF2 missed our pass mark (0.2 eV and 25%, with differences under 50% off and 85% right in sign). RPBE met it. Trends between faces are barely tested. No measured case had a halogen, a precursor or a large ligand, or was on Mo or a silicide.", "In all 26 whole reactions that were checked against tabulated enthalpies (of metal halides, carbonyls and RuO₄), all four methods put the way from the gaseous precursor to the film too far uphill, by a mean 1.6 to 1.9 eV a molecule (47% to 57% of the mean size). Their spread doesn't show this error, and how it's shared among the steps is unknown.", "A random 162 steps were searched again on PET-MAD alone, about three times as hard and from another seed. In rev-vdW-DF2 its top was over 0.1 eV lower (about 14% of a typical barrier) in 24, and that much higher in 11. Only 10 of the lower ones were converged saddles that lead to the products, and those were at most 0.5 eV lower.", "As a test of the program alone, VASP made r²SCAN+rVV10 single points on the same structures for 1099 steps of smaller fragments without spin. Its barriers differed from our DFT code's by a mean 0.004 eV (0.6% of their mean size), and by at most 0.03."], "outcome": "The top is a saddle that was converged on DFT's forces, with a negative curvature along its mode. DFT relaxations from its two sides gave the structures before and after it. Those could stop at 0.05 eV/Å, so either may be a shelf and no true minimum.", "top_above_the_reactants_eV": {"rev-vdW-DF2": 1.1, "r²SCAN+rVV10": 1.13, "optB88-vdW": 1.07, "RPBE": 0.84, "range": "0.29 eV, 28% of their mean size (0.06 eV without RPBE)"}, "reaction_energy_eV": {"rev-vdW-DF2": 0.6, "r²SCAN+rVV10": 0.7, "optB88-vdW": 0.57, "RPBE": 0.64, "range": "0.13 eV, 21% of their mean size (0.13 eV without RPBE)", "signs": "agree"}, "rates": {"about": "By transition-state theory, at kT/h over the highest in free energy of the top and the two sides, with no tunnelling, diffusion or count of equivalent paths. Where two fragments meet, a constant is per site, and is to be multiplied by both coverages. The adsorbate's atoms vibrate harmonically on a rigid slab, with imaginary modes and those under 50 cm⁻¹ raised to that, which understates the entropy of what is loosely bound.", "°C": [200, 300, 400], "forward": {"rev-vdW-DF2_zero_point_change_to_the_top_eV": -0.02, "rev-vdW-DF2_prefactor_over_the_top_at_300_°C_per_s": "3.8e+12", "log10_rate_constant_per_s": {"rev-vdW-DF2": [1.0, 3.1, 4.5], "r²SCAN+rVV10": [0.8, 2.9, 4.3], "optB88-vdW": [1.4, 3.3, 4.7], "RPBE": [3.8, 5.4, 6.5], "range": [3.0, 2.5, 2.2], "range_without_RPBE": [0.6, 0.4, 0.4]}}, "backward": {"rev-vdW-DF2_zero_point_change_to_the_top_eV": -0.01, "rev-vdW-DF2_prefactor_over_the_top_at_300_°C_per_s": "7.9e+12", "log10_rate_constant_per_s": {"rev-vdW-DF2": [7.6, 8.5, 9.2], "r²SCAN+rVV10": [8.4, 9.2, 9.8], "optB88-vdW": [7.6, 8.5, 9.2], "RPBE": [10.8, 11.2, 11.4], "range": [3.2, 2.7, 2.2], "range_without_RPBE": [0.8, 0.7, 0.6]}}}, "in_rev-vdW-DF2": {"apart": {"IrCl(CO)*": "Ir to 4 Ir and 2 Si", "IrCl*": "Ir to 4 Ir and 2 Si", "CO*": "C to 2 Ir"}, "along_the_path": {"before": {"eV_against_the_top_on_the_structures_mesh": -0.29, "parting_Ir1–C2_Å": 1.96, "bonded": "Ir to 2 Ir and 2 Si; C to 1 Ir"}, "top": {"eV_against_the_top_on_the_structures_mesh": 0.0, "parting_Ir1–C2_Å": 2.62, "bonded": "Ir to 2 Ir and 2 Si; C to 1 Ir"}, "after": {"eV_against_the_top_on_the_structures_mesh": -0.07, "parting_Ir1–C2_Å": 3.16, "bonded": "Ir to 2 Ir and 2 Si; C to 1 Ir"}}, "at_the_top": {"bonds_to_the_slab_Å": {"Ir1–Si(s)": [2.34, 2.39], "Ir1–Ir(s)": [2.77, 2.77], "C2–Ir(s)": [1.91]}, "own_bonds_Å": {"C2–O3": 1.16, "Ir1–Cl4": 2.21}, "bader_charge_e": -0.98, "bader_charges_e": {"Ir1": -0.41, "C2": 0.93, "O3": -1.1, "Cl4": -0.4}, "work_function_eV": {"clean": 4.95, "with_it": 5.32}, "d_band_centre_of_the_bonded_atoms_when_clean_eV": -2.11, "largest_move_of_a_slab_atom_Å": 0.25, "wavenumbers_cm-1": "115i 31 45 60 91 120 153 290 380 429 440 1946", "structure_Å": "Ir1 0.00 0.00 1.63; C2 -2.45 0.92 1.42; O3 -2.98 1.10 2.44; Cl4 1.29 -0.53 3.34; Ir(s) 0.80 -0.27 -1.01; Ir(s) -1.76 0.77 -0.36; Si(s) 0.34 1.87 0.19; Si(s) -0.98 -1.52 0.15"}}, "run_times": ["a search for a fragment's poses with the learned potential PET-MAD (100 atoms): 505 s on 16 vCPUs (AMD EPYC).", "a search for a step's saddles with the learned potential PET-MAD (100 atoms): 1,006 s on 16 vCPUs (AMD EPYC).", "rev-vdW-DF2 search for a saddle and its ends in our DFT code, with the learned potential PET-MAD choosing the steps, 2 runs (100 atoms): 703 to 936 s each on 16 vCPUs (AMD EPYC, Intel Xeon).", "rev-vdW-DF2 relaxation of a slab in our DFT code (96 atoms): 55 s on 16 vCPUs (AMD EPYC).", "rev-vdW-DF2 single point on a slab in our DFT code, with a search for lower electronic states, 3 runs (96 to 100 atoms): 29 to 725 s each on 16 vCPUs (AMD EPYC, Intel Xeon).", "r²SCAN+rVV10 single point on a slab in our DFT code, with a search for lower electronic states, 2 runs (96 to 100 atoms): 116 to 147 s each on 16 vCPUs (AMD EPYC).", "optB88-vdW single point on a slab in our DFT code, with a search for lower electronic states, 2 runs (96 to 100 atoms): 31 to 47 s each on 16 vCPUs (AMD EPYC).", "RPBE single point on a slab in our DFT code, with a search for lower electronic states, 2 runs (96 to 100 atoms): 21 to 45 s each on 16 vCPUs (AMD EPYC).", "searches for saddles and their ends with a learned potential, and not DFT (100 atoms): 34 s on one shared H100.", "rev-vdW-DF2 force constants of an adsorbate by finite differences in our DFT code (100 atoms): 626 s on 16 vCPUs (AMD EPYC)."]}